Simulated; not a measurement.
{"material": "amorphous SiO₂/largely crystalline HfO₂ with an oxide layer of 50% Cs and 50% Nb", "family": "dipole layers between amorphous silica and largely crystalline hafnia", "design": {"dopant": "Cs", "codopant": "Nb", "share": 50}, "added_cations_1e14_per_cm2": {"Cs": 3.63, "Nb": 3.63}, "method": "Learned potentials made this structure. NEP89 quenched the two films, and PET-MAD relaxed them, and then, with every mass set to 25 u, melted the middle of the stack at 5000 K, held it at 3200 K for 4.5 ps, cooled it to 1400 K in 9 ps and then to 100 K, and relaxed it. r²SCAN at 500 eV (PAW, Γ point, dipole correction) then relaxed it for up to 12 steps, towards 0.12 eV/Å. Atoms tagged 0 stayed where the potentials put them, and those tagged 2 moved as one body. The undoped stacks' and crystalline oxides' values were calculated beforehand in the DFT code, with the same PAW files. A threshold shift is the vacuum step of a blank, which is the same stack with a layer of HfO₂, less this stack's.", "check_against_measurements": "This method missed its check: for six elements, differences between mean shifts were 0.32 V off, where 0.25 was allowed and predicting no change gives 0.44. That supports a large change's direction, and not its size. The other quantities are unchecked. No measured shift was compared for Cs. No measured shift was compared for Nb.", "limits": "There is no silicon channel, gate metal or fixed charge, and the layer was put at the interface by hand. The potentials have no explicit long-range electrostatics. PET-MAD's energies favour large dipoles more than r²SCAN's do, so it probably exaggerates differences between layers. The slab's free faces can set its gap. The melt's height is fixed by an assumed volume for each oxide, which the added thickness mostly repeats.", "note": "This is one small glass. Its step scatters from glass to glass by 0.6 to 1.2 V, depending on the layer, so only the mean of many is a prediction. A state's shares are as the DFT code divides it among the atoms, and another division would give other shares.", "zero_of_the_shifts": "The blank only adds HfO₂ to HfO₂, which should shift nothing, yet its vacuum step lies 0.26 ± 0.05 V from that of the stack with no layer, for an unknown cause. So the zero of these shifts is unsure by about that much, and those from the blank were mostly more negative than the measured ones.", "threshold_shift_of_all_cells_V": {"mean": -1.12, "standard_error": 0.103, "cells": 126, "mean_from_the_stack_with_no_layer": -0.86}, "r2SCAN": {"vacuum_step_hafnia_less_silica_eV": -0.552, "slab_gap_eV": 3.609, "highest_filled_state_shares": {"Si": 0.0, "O": 0.95, "Hf": 0.05, "Cs": 0.0, "Nb": 0.0}, "lowest_empty_state_shares": {"Si": 0.0, "O": 0.31, "Hf": 0.06, "Cs": 0.0, "Nb": 0.62}, "threshold_shift_V": -1.231, "largest_force_left_eV_per_angstrom": 0.08, "dopants": {"Cs": {"effective_coordination_number": 6.38, "oxygen_bond_angstrom": 3.173, "share_of_its_oxygens_on_Si": 0.54, "share_of_its_oxygens_on_Hf": 0.35}, "Nb": {"effective_coordination_number": 4.68, "oxygen_bond_angstrom": 1.926, "share_of_its_oxygens_on_Si": 0.06, "share_of_its_oxygens_on_Hf": 0.71}}, "Si_O_Si_bridges": 47, "oxygens_on_one_Si": 3, "O_O_bonds": 0}, "structure_from_the_learned_potentials": {"cell_angstrom": [10.5, 10.5, 30.0], "elements": "Si Si Si O O Si O Si O O O O O Si O Si O Si O O O Si O O Si O O O O O Si Si Si O Si Si O Si O O O O Si O Si O O O O O Si Si O O O Si Si O O O Si O O Si O O O O O O O O O O Hf O Hf Hf Hf O O Hf O O O O O O Hf Hf O Hf Hf O O Hf Hf O O Hf Hf Hf O O O Hf O Hf O Hf Hf O O O O O Hf O O Hf O O O O O O O O O O Hf O O O O O Hf O O Hf O O O Hf O O O O O O O O O Cs Nb O Cs Nb O O Nb Cs Nb Cs", "tags": "01111111100001010101110111110010001100111110011111000000000100001001011121112222112112211221212212122121211122121112112211112121121122212122222111111111111111111111", "positions_angstrom": [[6.223, 4.49, 6.437], [5.979, 4.547, 9.456], [8.365, 2.572, 10.228], [3.819, 2.942, 12.387], [8.68, 7.599, 13.078], [1.21, 5.719, 10.626], [0.914, 5.052, 9.203], [10.062, 7.446, 12.234], [10.349, 5.957, 11.555], [4.187, 0.811, 5.786], [7.568, 8.087, 5.888], [6.368, 3.982, 7.965], [7.666, 4.291, 5.689], [4.798, 7.328, 12.12], [9.73, 7.758, 7.369], [4.556, 1.551, 11.87], [4.166, 2.169, 7.981], [7.325, 0.624, 11.992], [9.373, 4.705, 7.624], [8.529, 1.707, 11.663], [2.034, 9.965, 14.045], [2.844, 9.601, 12.695], [4.89, 8.663, 6.242], [0.808, 7.663, 13.226], [7.368, 8.487, 13.623], [4.802, 5.786, 8.854], [6.777, 5.907, 10.153], [6.992, 10.334, 10.632], [3.679, 10.112, 8.08], [10.27, 10.38, 7.097], [7.48, 0.125, 9.104], [9.988, 9.17, 8.111], [6.169, 7.696, 6.697], [6.127, 0.39, 8.262], [5.716, 6.953, 9.443], [3.825, 4.378, 11.546], [9.416, 6.224, 5.34], [9.2, 7.764, 5.834], [9.772, 3.347, 10.026], [2.24, 4.722, 11.399], [3.626, 8.187, 12.817], [10.208, 8.511, 10.998], [1.204, 8.646, 10.302], [8.571, 9.499, 8.788], [10.389, 3.931, 8.636], [4.964, 7.835, 10.593], [8.311, 1.51, 9.029], [7.096, 3.496, 10.333], [1.892, 7.176, 10.403], [7.636, 10.02, 13.106], [9.216, 4.729, 5.993], [3.746, 9.859, 6.46], [6.428, 7.874, 8.321], [5.076, 3.48, 5.832], [2.205, 9.547, 5.919], [0.645, 10.102, 5.764], [0.906, 2.618, 6.094], [0.977, 9.071, 8.731], [0.717, 1.18, 5.292], [4.712, 3.891, 10.326], [3.995, 2.358, 6.36], [5.842, 6.102, 6.399], [2.51, 2.918, 5.968], [4.596, 0.791, 8.743], [4.42, 1.095, 10.318], [0.59, 2.769, 7.714], [10.373, 3.712, 5.417], [2.027, 9.676, 11.261], [10.183, 8.895, 5.068], [6.191, 7.634, 12.87], [6.089, 1.599, 12.394], [4.486, 5.703, 12.289], [9.801, 4.603, 23.109], [0.682, 4.937, 17.883], [6.715, 9.317, 17.035], [10.067, 9.573, 15.251], [1.052, 0.468, 23.402], [6.301, 8.376, 24.499], [2.797, 3.13, 24.502], [6.301, 9.85, 23.11], [4.562, 5.948, 21.248], [9.876, 1.786, 20.736], [6.301, 1.878, 22.917], [9.684, 6.223, 19.445], [4.548, 0.612, 21.285], [4.549, 1.833, 24.874], [1.051, 1.838, 24.874], [4.479, 3.158, 21.02], [6.17, 1.902, 20.835], [9.801, 3.132, 24.502], [2.802, 9.853, 23.116], [9.752, 7.543, 20.943], [6.298, 3.128, 24.501], [8.008, 5.91, 21.244], [1.051, 7.086, 24.875], [9.804, 8.381, 24.503], [4.48, 9.868, 19.523], [2.801, 1.88, 22.916], [6.28, 6.02, 19.244], [4.551, 0.466, 23.401], [4.549, 5.715, 23.395], [6.359, 7.443, 20.707], [6.304, 7.126, 22.912], [4.605, 8.481, 21.031], [8.047, 1.833, 24.873], [1.176, 9.897, 19.048], [5.135, 3.645, 17.71], [2.734, 2.049, 20.767], [8.052, 7.083, 24.868], [1.05, 5.72, 23.399], [4.714, 4.572, 19.568], [1.047, 4.28, 24.928], [6.147, 8.8, 18.959], [1.107, 0.722, 21.308], [2.829, 0.701, 19.302], [4.55, 4.274, 24.923], [2.979, 10.264, 16.019], [1.162, 5.959, 21.185], [9.807, 1.882, 22.918], [2.802, 8.379, 24.501], [1.509, 0.108, 17.134], [6.644, 3.629, 19.933], [2.96, 5.941, 19.264], [8.083, 8.498, 20.851], [8.049, 4.276, 24.924], [8.003, 1.08, 21.239], [9.803, 9.853, 23.115], [0.961, 8.538, 20.719], [0.984, 3.215, 20.756], [6.3, 4.6, 23.109], [2.848, 7.364, 20.742], [9.175, 3.43, 19.707], [4.552, 7.081, 24.868], [2.8, 7.13, 22.914], [9.812, 7.132, 22.915], [2.409, 8.251, 15.891], [8.05, 5.715, 23.397], [2.928, 8.651, 19.131], [2.798, 4.602, 23.113], [8.051, 0.465, 23.402], [4.553, 9.523, 24.926], [8.05, 9.525, 24.927], [1.053, 9.528, 24.932], [5.302, 1.758, 17.169], [8.22, 7.966, 17.393], [8.379, 5.173, 17.617], [3.882, 0.339, 12.673], [10.341, 6.656, 15.709], [10.071, 0.585, 19.193], [4.672, 9.931, 17.147], [5.615, 1.112, 19.05], [3.849, 1.581, 15.83], [6.924, 8.546, 15.149], [9.658, 2.164, 16.835], [8.044, 4.907, 19.439], [2.829, 3.514, 19.188], [7.445, 4.736, 13.094], [1.379, 4.753, 19.542], [0.291, 8.199, 18.06], [6.987, 0.748, 16.667], [0.716, 8.264, 15.074], [3.081, 5.191, 16.108], [9.65, 6.836, 17.505], [0.841, 1.999, 12.766]]}, "structure_after_r2SCAN": {"cell_angstrom": [10.5, 10.5, 30.0], "elements": "Si Si Si O O Si O Si O O O O O Si O Si O Si O O O Si O O Si O O O O O Si Si Si O Si Si O Si O O O O Si O Si O O O O O Si Si O O O Si Si O O O Si O O Si O O O O O O O O O O Hf O Hf Hf Hf O O Hf O O O O O O Hf Hf O Hf Hf O O Hf Hf O O Hf Hf Hf O O O Hf O Hf O Hf Hf O O O O O Hf O O Hf O O O O O O O O O O Hf O O O O O Hf O O Hf O O O Hf O O O O O O O O O Cs Nb O Cs Nb O O Nb Cs Nb Cs", "tags": "01111111100001010101110111110010001100111110011111000000000100001001011121112222112112211221212212122121211122121112112211112121121122212122222111111111111111111111", "positions_angstrom": [[6.223, 4.49, 6.437], [5.999, 4.534, 9.461], [8.374, 2.551, 10.247], [3.869, 2.912, 12.387], [8.719, 7.476, 12.992], [1.265, 5.676, 10.594], [0.961, 5.011, 9.17], [10.122, 7.353, 12.206], [10.401, 5.882, 11.503], [4.187, 0.811, 5.786], [7.568, 8.087, 5.888], [6.368, 3.982, 7.965], [7.666, 4.291, 5.689], [4.842, 7.286, 12.105], [9.73, 7.758, 7.369], [4.569, 1.495, 11.887], [4.166, 2.169, 7.981], [7.35, 0.555, 12.008], [9.373, 4.705, 7.624], [8.533, 1.669, 11.675], [2.092, 9.785, 14.105], [2.849, 9.526, 12.71], [4.89, 8.663, 6.242], [0.852, 7.556, 13.207], [7.459, 8.371, 13.58], [4.817, 5.772, 8.864], [6.815, 5.888, 10.127], [7.003, 10.298, 10.633], [3.679, 10.112, 8.08], [10.27, 10.38, 7.097], [7.475, 0.117, 9.109], [9.988, 9.17, 8.111], [6.169, 7.696, 6.697], [6.127, 0.39, 8.262], [5.743, 6.933, 9.441], [3.87, 4.34, 11.54], [9.416, 6.224, 5.34], [9.2, 7.764, 5.834], [9.773, 3.335, 10.019], [2.291, 4.688, 11.38], [3.669, 8.138, 12.785], [10.239, 8.437, 10.982], [1.225, 8.601, 10.289], [8.571, 9.499, 8.788], [10.389, 3.931, 8.636], [4.999, 7.813, 10.586], [8.311, 1.498, 9.043], [7.105, 3.477, 10.346], [1.93, 7.137, 10.346], [7.695, 9.931, 13.104], [9.216, 4.729, 5.993], [3.746, 9.859, 6.46], [6.428, 7.874, 8.321], [5.076, 3.48, 5.832], [2.205, 9.547, 5.919], [0.645, 10.102, 5.764], [0.906, 2.618, 6.094], [0.977, 9.071, 8.731], [0.717, 1.18, 5.292], [4.732, 3.858, 10.303], [3.995, 2.358, 6.36], [5.842, 6.102, 6.399], [2.51, 2.918, 5.968], [4.596, 0.791, 8.743], [4.439, 1.075, 10.322], [0.59, 2.769, 7.714], [10.373, 3.712, 5.417], [2.029, 9.618, 11.278], [10.183, 8.895, 5.068], [6.226, 7.588, 12.855], [6.096, 1.496, 12.437], [4.544, 5.66, 12.269], [10.181, 3.988, 23.043], [1.103, 4.333, 17.794], [7.106, 8.9, 17.05], [10.18, 9.177, 15.392], [1.432, -0.147, 23.336], [6.681, 7.762, 24.433], [3.177, 2.515, 24.435], [6.681, 9.235, 23.044], [4.935, 5.361, 21.183], [10.242, 1.19, 20.658], [6.68, 1.263, 22.85], [10.059, 5.67, 19.321], [4.928, 0.021, 21.22], [4.929, 1.218, 24.808], [1.431, 1.223, 24.808], [4.872, 2.57, 20.993], [6.554, 1.323, 20.779], [10.18, 2.517, 24.435], [3.182, 9.238, 23.049], [10.119, 6.916, 20.883], [6.678, 2.514, 24.435], [8.432, 5.3, 21.166], [1.431, 6.471, 24.809], [10.184, 7.766, 24.437], [4.846, 9.293, 19.464], [3.181, 1.266, 22.85], [6.672, 5.456, 19.199], [4.93, -0.149, 23.335], [4.928, 5.1, 23.328], [6.732, 6.877, 20.657], [6.684, 6.512, 22.846], [4.966, 7.887, 20.967], [8.426, 1.219, 24.806], [1.543, 9.327, 19.046], [5.536, 3.172, 17.652], [3.128, 1.457, 20.713], [8.432, 6.468, 24.802], [1.43, 5.105, 23.332], [5.098, 3.99, 19.551], [1.427, 3.665, 24.862], [6.551, 8.278, 18.943], [1.479, 0.103, 21.206], [3.2, 0.125, 19.231], [4.929, 3.66, 24.856], [3.345, 9.786, 15.994], [1.521, 5.344, 21.104], [10.187, 1.268, 22.852], [3.181, 7.764, 24.435], [1.864, -0.48, 17.108], [7.034, 3.058, 19.897], [3.324, 5.351, 19.198], [8.469, 7.901, 20.821], [8.429, 3.661, 24.858], [8.384, 0.49, 21.164], [10.183, 9.238, 23.048], [1.325, 7.922, 20.645], [1.363, 2.598, 20.671], [6.68, 3.985, 23.043], [3.221, 6.766, 20.678], [9.57, 2.86, 19.624], [4.932, 6.466, 24.802], [3.179, 6.515, 22.848], [10.191, 6.517, 22.849], [2.753, 7.837, 15.669], [8.429, 5.1, 23.331], [3.296, 8.062, 19.067], [3.177, 3.988, 23.046], [8.43, -0.15, 23.335], [4.933, 8.908, 24.86], [8.429, 8.91, 24.861], [1.433, 8.914, 24.865], [5.656, 1.29, 17.142], [8.543, 7.427, 17.278], [8.748, 4.632, 17.528], [3.826, 0.316, 12.668], [10.67, 6.239, 15.585], [10.419, 0.008, 19.106], [5.052, 9.42, 17.112], [5.959, 0.573, 18.995], [4.201, 1.104, 15.81], [7.126, 8.278, 15.122], [10.146, 1.555, 16.722], [8.427, 4.334, 19.359], [3.24, 2.922, 19.158], [7.466, 4.665, 13.161], [1.749, 4.144, 19.469], [0.646, 7.666, 17.928], [7.382, 0.329, 16.681], [0.926, 7.975, 15.112], [3.493, 5.005, 16.177], [9.974, 6.309, 17.392], [0.906, 1.929, 12.77]]}, "run_times": ["melt and quench of 2 cells with the learned potential PET-MAD, 64 runs (164 atoms): 2,175 to 7,073 s each on 4 vCPUs (AMD EPYC, Intel Xeon).", "r²SCAN relaxation, 127 runs (164 atoms): 113 to 1,420 s each on 16 vCPUs (AMD EPYC, Intel Xeon).", "HSE06 single point, 4 runs (164 atoms): 481 to 994 s each on 16 vCPUs (AMD EPYC, Intel Xeon)."]}